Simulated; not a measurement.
{"formula": "SnP2S6", "space_group": "R3", "property": "phonon spectrum", "method": {"name": "harmonic phonons by finite displacements in r²SCAN+rVV10", "program": "The DFT code for the forces and phonopy 4.13 for the interpolation, with our own scripts for the force constants and sums", "known_error": "In our tests of r²SCAN on insulators without moments, the highest optical frequency at Γ, without any longitudinal shift, was typically 1.3% from the measured one (91 crystals) and the entropy at 298 K 1.2% (62), with nine in ten within about 6 and 4%, but one soft polar mode was 30% too low."}, "notes": ["The force constants are from frozen waves at 4 distinct wavevectors, on a superlattice that is at least 12 Å across.", "The LO–TO splitting is from Born charges and ε∞ found by perturbation theory with r²SCAN.", "The optical frequencies at Γ are without the shift of the longitudinal modes.", "The sums over the modes are given whether or not the crystal survives to each temperature, and leave out anharmonicity and thermal expansion.", "An instability between the calculated wavevectors could be missed, as could a weak one to a uniform strain.", "The Debye temperature is that of a Debye spectrum with the same mean frequency, and can lie far from the usual one, which rests on the sound waves.", "Wavevectors q are in the reciprocal axes of the conventional cell.", "The values leave out spin–orbit coupling.", "The remaining notes are on the crystal's structure and ground state.", "The gap in r²SCAN+rVV10 is typically 20 to 30% too narrow, by our tests."], "caution": "Some of these results are doubtful; see the notes after them.", "structure": {"cell": {"a": 6.017, "c": 19.484}, "sites": [["Sn", "3a", 0, 0, 0], ["P", "3a", 0, 0, 0.2757], ["P", "3a", 0, 0, 0.3896], ["S", "9b", 0.0122, 0.3393, 0.0845], ["S", "9b", 0.0132, 0.676, 0.9148]], "relaxed_in": "r²SCAN+rVV10", "starting_structure": "a calculated one from the Materials Project"}, "values": {"has_imaginary_modes": false, "highest_frequency_cm-1": 601, "optical_frequencies_at_gamma_cm-1": [97, 97, 110, 131, 131, 143, 170, 170, 172, 210, 210, 262, 275, 275, 285, 285, 330, 377, 454, 553, 562, 562, 565, 565], "highest_longitudinal_frequency_at_gamma_cm-1": 597, "frequencies_at_zone_boundary_cm-1": {"q = (0, 0, 3/2)": [27, 27, 55, 90, 90, 110, 134, 134, 142, 165, 165, 170, 212, 212, 259, 275, 275, 284, 284, 336, 379, 456, 554, 561, 561, 566, 566], "q = (1/2, 0, 1/2)": [58, 62, 85, 103, 114, 119, 138, 141, 152, 155, 158, 168, 222, 229, 266, 272, 275, 283, 286, 309, 372, 450, 554, 566, 571, 583, 601], "q = (0, 1/2, 1)": [60, 62, 88, 103, 114, 121, 140, 141, 150, 151, 154, 170, 220, 233, 265, 271, 275, 284, 286, 310, 373, 450, 553, 567, 570, 584, 597]}, "dispersion_cm-1": {"(ζ, 0, 0)": {"ζ = 0": [0, 0, 0, 97, 99, 110, 131, 143, 150, 170, 172, 173, 210, 211, 262, 275, 276, 285, 298, 330, 377, 454, 553, 562, 564, 565, 597], "ζ = 3/4*": [44, 55, 78, 102, 103, 109, 133, 136, 150, 161, 164, 169, 217, 221, 262, 273, 277, 282, 287, 324, 375, 452, 553, 565, 567, 575, 588], "ζ = 3/2": [60, 62, 88, 103, 114, 121, 140, 141, 150, 151, 154, 170, 220, 233, 265, 271, 275, 284, 286, 310, 373, 450, 553, 567, 570, 584, 597]}, "(ζ, ζ, 0)": {"ζ = 0": [0, 0, 0, 97, 99, 110, 131, 143, 150, 170, 172, 173, 210, 211, 262, 275, 276, 285, 298, 330, 377, 454, 553, 562, 564, 565, 597], "ζ = 1/3*": [66, 80, 87, 95, 110, 127, 130, 139, 153, 156, 159, 164, 224, 228, 267, 275, 279, 280, 286, 306, 372, 451, 554, 565, 578, 586, 594], "ζ = 1/2": [60, 62, 88, 103, 114, 121, 140, 141, 150, 151, 154, 170, 220, 233, 265, 271, 275, 284, 286, 310, 373, 450, 553, 567, 570, 584, 597]}, "(0, 0, ζ)": {"ζ = 0": [0, 0, 0, 97, 97, 113, 131, 131, 143, 170, 170, 173, 210, 210, 262, 275, 275, 285, 285, 338, 377, 457, 553, 562, 562, 565, 565], "ζ = 3/4*": [17, 20, 38, 93, 94, 111, 132, 134, 143, 167, 168, 171, 211, 211, 261, 274, 276, 284, 285, 337, 378, 457, 553, 562, 562, 565, 566], "ζ = 3/2": [27, 27, 55, 90, 90, 110, 134, 134, 142, 165, 165, 170, 212, 212, 259, 275, 275, 284, 284, 336, 379, 456, 554, 561, 561, 566, 566]}}, "density_of_states": {"bin_width_cm-1": 40, "percent_of_modes": [1, 7, 13, 17, 7, 7, 11, 10, 1, 4, 0, 4, 0, 4, 15, 0]}, "mean_frequency_cm-1": 269, "mean_frequency_by_element_cm-1": {"Sn": 128, "P": 406, "S": 246}, "debye_temperature_of_the_mean_frequency_K": 515, "widest_gap_cm-1": 96, "branch_groups": [{"branches": 12, "range_cm-1": [0, 173], "kinetic_energy_percent": {"S": 67, "Sn": 22, "P": 12}}, {"branches": 2, "range_cm-1": [210, 233], "kinetic_energy_percent": {"S": 74, "P": 23}}, {"branches": 5, "range_cm-1": [259, 298], "kinetic_energy_percent": {"S": 88}}, {"branches": 1, "range_cm-1": [306, 338], "kinetic_energy_percent": {"S": 75, "P": 15, "Sn": 10}}, {"branches": 1, "range_cm-1": [372, 379], "kinetic_energy_percent": {"S": 80, "P": 20}}, {"branches": 1, "range_cm-1": [450, 457], "kinetic_energy_percent": {"S": 74, "P": 26}}, {"branches": 1, "range_cm-1": [553, 554], "kinetic_energy_percent": {"P": 74, "S": 26}}, {"branches": 4, "range_cm-1": [561, 601], "kinetic_energy_percent": {"P": 61, "S": 38}}], "zero_point_energy_meV_per_atom": 50.0, "vibrational_free_energy_meV_per_atom": {"50 K": 50, "100 K": 47, "200 K": 33, "298 K": 10, "600 K": -100, "1000 K": -303}, "vibrational_entropy_J_per_K_mol_atoms": {"50 K": 2.6, "100 K": 8.2, "200 K": 18.5, "298 K": 26.4, "600 K": 42.2, "1000 K": 54.6}, "isochoric_heat_capacity_J_per_K_mol_atoms": {"50 K": 5.1, "100 K": 11.4, "200 K": 18.1, "298 K": 21.1, "600 K": 23.8, "1000 K": 24.5}, "isochoric_specific_heat_at_298_K_J_per_g_K": 0.508, "mean_on_site_force_constant_N_per_m": {"Sn": 161, "P": 369, "S": 154}, "rms_displacement_along_one_axis_at_298_K_Å": null, "rms_displacement_along_one_axis_at_0_K_Å": null, "rms_displacement_by_axis_at_298_K_Å": null}, "ground_state": {"method": "r²SCAN+rVV10", "program": "dft", "energy_above_hull_meV_per_atom": 0, "magnetic_order": "none"}, "notes_on_the_results": {"notes": ["No mode is imaginary at the wavevectors that were calculated. Between them the interpolation dips to 5i cm⁻¹ in a few modes, which is probably its own error.", "The zone's boundary is listed only where a wave doubles the cell. The softest mode there has 48% of its kinetic energy on S, 36% on Sn and 16% on P, and moves the atoms mostly perpendicular to c.", "The displacements are unsettled and may be far off, and the sums at 50 to 200 K are less sure than the rest, since they rest on the longest waves, which the interpolation makes too soft.", "The dispersion's lines are in the reciprocal axes of the conventional cell, and run from Γ up to the wave that doubles the primitive cell. A point with * is interpolated, which is least sure for the lowest branches, and can make a real mode imaginary. At ζ = 0 the longitudinal modes have their shift for that direction. Here the interpolation may well make the lowest modes too soft."]}, "run_times": {"this_property": ["r²SCAN+rVV10 single point (9 atoms, 128 k-points): 18 s on 4 vCPUs (AMD EPYC).", "r²SCAN+rVV10 single point, 81 runs: from 6 s (9 atoms, 128 k-points) to 15 s (18 atoms, 64 k-points) on 16 vCPUs (AMD EPYC), summing to 15 min.", "r²SCAN DFPT permittivity and Born charges with their ground state (9 atoms, 81 k-points, further k-points of its own for the field's response): 18 s on 4 vCPUs (AMD EPYC 9R45).", "phonopy, phonon spectrum and thermal properties from given force constants (9 atoms): 3 s on 4 vCPUs (AMD EPYC).", "phonopy, phonon density of states from given force constants (9 atoms): 3 s on 4 vCPUs (AMD EPYC).", "phonopy, phonon dispersion from given force constants (9 atoms): 2 s on 4 vCPUs (AMD EPYC).", "Together these used 4.0 vCPU-hours."]}}